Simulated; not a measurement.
{"material": "amorphous Zn₄₆In₂₆Zr₁₅Ga₁₃ oxide", "nominal_atomic_percent": {"Ga": 5.54, "In": 11.09, "O": 57.36, "Zn": 19.62, "Zr": 6.4}, "how_its_cells_were_made": "The learned potential PET-MAD-S 1.6 cooled 6 melts of about 100 atoms (starting temperature 2900 to 3200 K) at 64 to 190 K/ps, with its pressure corrected to DFT's, to 45% of their starting temperature, and then to 300 K in a few ps. VASP, in r²SCAN+rVV10 without spin, then relaxed each glass's atoms and volume at 0 K. Springs kept the hot anions from pairing. So fast a quench leaves more disorder than a real glass has, and the composition may really crystallise or unmix.", "cell": "Number 6 of 6. One cell's values scatter about the glass's.", "atoms_in_the_cell": {"Ga": 5, "In": 11, "O": 58, "Zn": 20, "Zr": 7}, "structure": {"method": "A learned potential's quench, last relaxed in r²SCAN+rVV10 by our DFT code.", "cubic_cell_side_angstrom": 10.897, "positions_angstrom": {"Ga": [[1.31, 10.81, 5.99], [6.28, 2.48, 3.78], [6.26, 10.22, 10.21], [5.49, 8.88, 1.71], [4.71, 3.31, 1.05]], "In": [[0.95, 3.42, 5.33], [8.82, 5.15, 8.9], [3.7, 0.18, 3.59], [7.27, 7.94, 7.57], [2.29, 8.26, 1.61], [10.14, 3.0, 10.67], [1.67, 4.73, 1.51], [0.19, 8.12, 7.8], [8.25, 6.88, 2.54], [3.36, 0.41, 0.29], [8.81, 5.65, 5.64]], "O": [[5.9, 1.66, 6.73], [7.24, 0.85, 3.9], [1.83, 0.17, 9.79], [2.31, 7.74, 7.78], [7.02, 5.73, 1.36], [3.68, 2.38, 8.08], [8.45, 4.3, 7.09], [8.26, 3.68, 10.16], [6.18, 2.64, 1.93], [6.61, 8.2, 3.05], [5.44, 4.41, 10.62], [7.37, 6.65, 9.28], [0.15, 5.34, 5.77], [9.67, 0.11, 3.15], [4.51, 10.34, 9.52], [9.27, 7.45, 6.82], [10.68, 3.63, 8.69], [8.78, 2.53, 1.74], [2.52, 5.1, 7.91], [8.97, 10.39, 0.69], [1.29, 3.32, 3.08], [4.2, 6.77, 4.86], [1.49, 7.49, 10.85], [10.63, 4.8, 0.81], [10.58, 6.34, 8.94], [1.79, 6.53, 2.82], [9.39, 7.7, 0.99], [0.88, 9.94, 1.57], [2.85, 10.61, 6.94], [7.57, 9.52, 8.92], [0.97, 1.69, 6.69], [5.11, 8.02, 7.08], [7.37, 9.39, 5.86], [4.6, 2.03, 4.33], [2.5, 4.7, 10.53], [0.35, 1.6, 0.83], [5.01, 4.62, 7.33], [1.69, 0.22, 4.23], [3.78, 4.41, 2.22], [9.79, 7.99, 3.78], [2.82, 1.38, 2.12], [4.4, 6.38, 9.21], [10.34, 9.12, 9.45], [3.77, 9.73, 1.85], [10.33, 2.3, 4.36], [4.4, 7.21, 1.45], [9.9, 1.11, 9.41], [2.94, 3.98, 5.37], [7.03, 6.69, 5.59], [6.79, 1.04, 9.69], [7.45, 3.56, 4.61], [4.03, 2.29, 10.61], [4.92, 9.94, 4.7], [6.33, 8.45, 0.08], [10.86, 9.64, 6.29], [6.16, 10.68, 1.27], [8.72, 1.25, 6.75], [9.36, 5.41, 3.59]], "Zn": [[4.34, 2.94, 6.29], [3.68, 9.22, 7.97], [7.45, 3.91, 0.94], [3.21, 3.18, 3.6], [7.41, 2.85, 6.54], [5.24, 1.34, 8.63], [3.91, 6.17, 3.07], [10.22, 2.09, 7.68], [6.31, 0.13, 5.64], [10.08, 9.23, 2.27], [2.26, 1.12, 8.19], [0.2, 6.43, 3.96], [9.09, 3.51, 3.4], [0.65, 5.06, 7.78], [9.25, 8.91, 5.42], [2.46, 6.62, 9.53], [10.68, 6.59, 0.02], [8.59, 8.63, 10.38], [9.08, 0.86, 4.91], [8.24, 0.46, 8.52]], "Zr": [[0.02, 10.66, 10.56], [5.81, 6.46, 10.69], [3.88, 4.09, 9.22], [3.94, 6.21, 6.91], [7.92, 0.7, 1.9], [5.79, 8.12, 4.95], [0.63, 1.28, 2.76]]}}, "density": {"method": "The volume that VASP's r²SCAN+rVV10 gave after the learned potential's quench.", "known_error": "It was 4% from the measured density (root mean square) in 45 oxide glasses and dense films.", "g_per_cm3": 5.76}, "thermal_conductivity": {"method": "Calculated by the harmonic theory of Allen and Feldman, in r²SCAN+rVV10 without spin, by our plane-wave PAW DFT code. That relaxed the cell's atoms again at its volume, to 0.003 eV/Å, and found its force constants by perturbation theory, at 500 eV and Γ. They were interpolated to 4×4×4 wavevectors, with the long-ranged forces of the Born charges. A mode's diffusivity sums its couplings to the others by the heat flux, and we gave that sum's delta function a Gaussian's standard deviation of 0.98 meV, which is four spacings of the lower half of the modes. The modes have Bose–Einstein statistics, and the structure is frozen at every temperature. Anharmonicity, the long free paths of sound waves, any electrons' heat and a film's interfaces are left out.", "known_error": "It usually reads low, and it failed its check on films. For about 55 bulk oxide glasses at room temperature, it gave a median 0.8 of the measured value, and 0.65 to 1.1 for eight in ten. About a quarter of those were measured as diffusivities, which we multiplied by our own heat capacities. For 19 oxide and nitride films the median was 0.8 too, but that range was 0.5 to 1.6, and it predicted the changes between one laboratory's films no better than assuming none. In–Zn and In–Ga–Zn oxides read 0.45 to 0.75, and no oxide of Hf or Zr could be checked. Other temperatures are nearly unchecked, and the cold values can be much lower still, as Si₃N₄'s was at 100 K.", "at_300_k_w_per_m_k": 0.794, "along_x_y_and_z_at_300_k_w_per_m_k": [0.78, 0.76, 0.843], "by_temperature_w_per_m_k": {"100 K": 0.444, "150 K": 0.585, "200 K": 0.682, "250 K": 0.748, "300 K": 0.794, "400 K": 0.85, "500 K": 0.88, "600 K": 0.897}}, "dielectric_response": {"method": "Perturbation theory in r²SCAN+rVV10 by our DFT code, on a shifted 2×2×2 mesh, with the ions' part from the harmonic modes at Γ. One soft mode can dominate that part in a cell.", "known_error": "These weren't themselves checked against measurements. In 356 oxide cells both constants were a median 2% above those of a method in VASP, whose static constant erred by about 25% against measured oxides. That one was 1.6 to 1.8 times too high for five of nine films with much La or Zr, and only 0.4 to 0.6 of the four highest measured constants, those of Nb₂O₅, SrTa₂O₆, LaLuO₃ and a bismuth borate.", "electronic_dielectric_constant": 4.2, "static_dielectric_constant": 17.9, "mean_born_charges_e": {"Ga": 2.89, "In": 3.22, "O": -2.19, "Zn": 2.13, "Zr": 4.93}}, "notes_on_the_results": {"remarks": ["1 of the 6 melts showed Bragg peaks at first, and ended amorphous only when cooled again, faster."]}, "run_times": ["r²SCAN+rVV10 relaxation, perturbation theory with a field and Allen–Feldman sums in our DFT code (101 atoms): 761 s on 16 vCPUs (AMD EPYC)."]}